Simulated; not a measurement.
{"formula": "Y2Au3Zn6", "space_group": "P-62m", "property": "electric field gradients and quadrupole couplings", "method": {"name": "r²SCAN", "program": "dft", "known_error": "These runs use's own PAW data, which differ from the ground state's."}, "notes": ["The gradients are for atoms at rest. Vzz is the tensor's principal value of largest size. A coupling is the size of eQVzz/h, for the isotope's tabulated quadrupole moment Q (Stone, IAEA, INDC(NDS)-0833, 2021). A site's number counts its element's sites in the structure's order.", "Spin–orbit coupling is left out, which can move the gradients at and beside Au. In our tests it moved some heavy elements' by next to nothing, and Bi's in Bi₂Se₃ by over half."], "caution": "Some of these results are doubtful; see the notes after them.", "structure": {"cell": {"a": 7.607, "c": 4.11}, "sites": [["Y", "2c", "1/3", "2/3", 0], ["Au", "3g", 0.3989, 0, 0.5], ["Zn", "3f", 0.191, 0, 0], ["Zn", "3g", 0.733, 0, 0.5]], "relaxed_in": "r²SCAN", "starting_structure": "a calculated one from the Alexandria database"}, "values": {"sites": {"Y": {"Vzz_1e21_V_per_m2": -2.77, "asymmetry": 0.0}, "Au": {"Vzz_1e21_V_per_m2": 16.2, "asymmetry": 0.38, "Vzz_axis": "at right angles to c", "isotope": "197Au", "quadrupole_coupling_size_MHz": 214, "highest_NQR_line_MHz": 110}, "Zn1": {"Vzz_1e21_V_per_m2": -2.95, "asymmetry": 0.79, "isotope": "67Zn", "quadrupole_coupling_size_MHz": 8.69, "highest_NQR_line_MHz": 2.38}, "Zn2": {"Vzz_1e21_V_per_m2": 2.52, "asymmetry": 0.64, "isotope": "67Zn", "quadrupole_coupling_size_MHz": 7.45, "highest_NQR_line_MHz": 2.09}}}, "ground_state": {"method": "r²SCAN", "program": "dft", "energy_above_hull_meV_per_atom": 61, "magnetic_order": "none"}, "notes_on_the_results": {"notes": ["By Löwdin's projections in the DFT code, Au's d orbitals hold 9.69 electrons, and dxy + dx²−y² − (dxz + dyz)/2 − dz² is +0.01, with z along the axis of Vzz. These counts move charge from anions to cations, so they compare only between sites with like neighbours, and to about 0.03 electron. A positive imbalance makes Vzz more positive, but uneven p orbitals, which aren't counted, often outweigh it.", "The gradient at Au is less sure than the known error says. Those of linear gold(I) were 11 to 38% too small, and those of square-planar gold(III) up to 1.9 mm/s off, most of all where the measured one is near zero.", "At Y, Zn1 and Zn2, a coarser mesh of k-points may change the gradient by up to a quarter, or by 0.04 × 10²¹ V/m² where it is small."]}, "run_times": {"this_property": ["r²SCAN single point with electric field gradients (11 atoms, 1,296 k-points): 2.1 min on 4 vCPUs (Intel Xeon).", "r²SCAN single point with electric field gradients on a coarser k-mesh as a check (11 atoms, 588 k-points): 46 s on 4 vCPUs (Intel Xeon).", "r²SCAN single point (11 atoms, 588 k-points): 96 s on 4 vCPUs (Intel Xeon).", "Together these used 18 vCPU-minutes."]}}